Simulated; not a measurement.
{"formula": "Pd2Ag6Au3", "space_group": "P-1", "property": "orbital make-up of the electronic states", "method": {"name": "r²SCAN, with Löwdin's projections of the states", "program": "our DFT code", "known_error": "In our tests on 61 crystals, our DFT code and VASP agreed within 0.05 eV on a centre and 1 point on a share nine times in ten, but another choice of orbitals often changes a share by 10 to 60% of itself, and typically moves a centre by 0.1 eV, or by 0.3 for an early metal's d and 0.7 for a metal's p."}, "notes": ["Our DFT code projects the states on free atoms' orbitals, made orthogonal by Löwdin's method, and our own script averages over energy, so counts and shares are approximate.", "A shell's centre is the mean energy of the middle 80% of its filled states, over all its element's atoms, and its marks are the means around their 10% and 90% points. Its count includes its share of the bonds, so a formally empty shell has one too.", "Energies are from the Fermi level, and states are counted down to −12 eV. A shell may have gaps between its marks, so its centre is a mean and needn't be a level. Weight in a distant band can pull a mark far out, and the centre too.", "Densities of states are of both spins, and are converged to about 5%, except beside narrow peaks and in dips. Those at the Fermi level are averaged over about 0.1 eV, so beside a steep edge they take in its tail.", "These states are calculated without spin–orbit coupling, which would split Au 5d."], "caution": "Some of these results are doubtful; see the notes after them.", "values": {"filled_shells": {"Pd 4d": {"electrons_per_atom": 9.5, "centre_eV": -2.17, "lower_mark_eV": -4.7, "upper_mark_eV": -1.1}, "Ag 4d": {"electrons_per_atom": 9.9, "centre_eV": -4.63, "lower_mark_eV": -6.1, "upper_mark_eV": -2.9}, "Au 5d": {"electrons_per_atom": 9.8, "centre_eV": -4.28, "lower_mark_eV": -6.0, "upper_mark_eV": -2.3}}, "states_at_the_fermi_level_per_eV_per_atom": 0.28, "mean_states_per_eV_per_atom_in_ranges_from_the_fermi_level": {"−1.5 to 0 eV": 0.55, "−0.3 to 0 eV": 0.27, "0 to 0.3 eV": 0.28, "0 to 1.5 eV": 0.27}, "shares_at_the_fermi_level_percent": {"Pd 4d": 20, "Ag 4d": 8, "Au 5d": 7, "the rest": 64}, "states_at_the_fermi_level_per_eV_per_atom_of_its_element": {"Pd 4d": 0.31, "Ag 4d": 0.042, "Au 5d": 0.077}}, "structure": {"cell": {"a": 4.967, "b": 6.449, "c": 6.425, "alpha": 107.24, "beta": 97.29, "gamma": 104.97}, "sites": [["Pd", "2i", 0.4572, 0.8198, 0.0902], ["Ag", "2i", 0.0888, 0.3602, 0.8185], ["Ag", "2i", 0.1838, 0.7289, 0.6409], ["Ag", "2i", 0.2757, 0.0908, 0.4542], ["Au", "1a", 0, 0, 0], ["Au", "2i", 0.3661, 0.46, 0.2705]], "relaxed_in": "r²SCAN", "starting_structure": "a calculated one from the Alexandria database"}, "ground_state": {"method": "r²SCAN", "program": "our DFT code", "energy_above_hull_meV_per_atom": 9, "magnetic_order": "none"}, "notes_on_the_results": {"notes": ["Within 1.5 eV of the Fermi level the density of states, per eV and atom and averaged over about 0.1 eV, is highest (1.42) at −1.40 eV. Within 1.5 eV of the Fermi level it is lowest (0.25) at the upper end of that range.", "The rest of the states lies in shells that aren't named, such as most elements' outer s, or in no orbital, as between the atoms. At the Fermi level it is so large that the named shells are a poor description. Most metals' empty p shells aren't projected on, so their neighbours' counts and shares take in part of that weight."]}, "run_times": {"this_property": ["Our DFT code, r²SCAN single point with density of states (11 atoms, 288 k-points, 1,694-point k-mesh for the density of states): 59 s on 16 vCPUs (AMD EPYC)."]}}